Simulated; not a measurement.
{"formula": "K2CuRh3F12", "space_group": "C2/m", "property": "relaxed structure and formation energy", "method": {"name": "r²SCAN", "program": "dft", "known_error": "On oxides and halides in our tests, it missed measured formation enthalpies by 0.07 eV per atom and volumes by 1% on average. Its competing phases and elements may have used any of our builds. Put on one zero, their energies agreed within 0.13 meV per atom in nine of ten, but about one magnetic run in fifty ended in another state."}, "notes": ["The hull is built from a list of measured and predicted phases of these elements, in the same method. Most of those were relaxed by a learned potential and then loosely by DFT, which in a few left the potential's cell as it was.", "In our tests the cohesive energies of 22 transition metals missed by 0.4 eV per atom on average, and a compound carries its elements' errors in proportion.", "The states at the Fermi level are averaged over about 0.1 eV.", "A label such as K1 counts that element's sites, in the structure's order.", "The formation energy is relative to bcc K, fcc Cu, fcc Rh and F₂ molecules.", "Our list of phases has no other structure of this formula, so none was compared.", "Without a U, r²SCAN can turn an insulating oxide or halide with moments into a metal.", "The calculation leaves out spin–orbit coupling, which is strong on Rh, and can change or remove the moments, and with them the order and any gap.", "r²SCAN can give a metal moments that are too large, or that the real one lacks, and can choose the wrong order."], "caution": "Some of these results are doubtful; see the notes after them.", "structure": {"cell": {"a": 12.711, "b": 7.234, "c": 12.981, "beta": 108.2}, "sites": [["K", "4i", 0.2376, 0, 0.5865], ["K", "4i", 0.2537, 0, 0.9203], ["Cu", "4i", 0.2442, 0, 0.2511], ["Rh", "2a", 0, 0, 0], ["Rh", "2d", 0, 0.5, 0.5], ["Rh", "8j", 0.0046, 0.2504, 0.7471], ["F", "4i", 0.0511, 0, 0.7122], ["F", "4i", 0.1615, 0, 0.0784], ["F", "4i", 0.3383, 0, 0.4251], ["F", "4i", 0.4581, 0, 0.7812], ["F", "8j", 0.0376, 0.296, 0.4145], ["F", "8j", 0.0444, 0.2005, 0.9053], ["F", "8j", 0.1569, 0.1995, 0.2891], ["F", "8j", 0.1658, 0.2991, 0.782]], "relaxed_in": "r²SCAN", "before_relaxation": {"source": "a calculated one from the Alexandria database", "space_group": "R-3m", "cell": {"a": 7.403, "c": 18.402}, "sites": [["K", "6c", 0, 0, 0.3534], ["Cu", "3a", 0, 0, 0], ["Rh", "9d", 0.5, 0, 0.5], ["F", "18h", 0.1368, 0.8632, 0.1933], ["F", "18h", 0.1389, 0.8611, 0.9415]]}}, "values": {"formation_energy_eV_per_atom": -2.033, "energy_above_hull_meV_per_atom": 60, "cohesive_energy_eV_per_atom": 3.84, "band_gap_eV": 0.0, "states_at_fermi_level_per_eV_per_atom": 0.3, "unenhanced_sommerfeld_coefficient_mJ_per_K2_per_mol_of_atoms": 0.7, "density_g_per_cm3": 3.97, "volume_Å3_per_atom": 15.75, "magnetic_order": "antiferromagnetic", "kind_of_order_is_decided_in_this_method": false, "net_moment_μB_per_formula_unit": 0.0, "dimensions_of_bonding": 3, "is_polar": false, "nearest_neighbours_Å": {"Cu–F": 1.97, "Rh–F": 1.98, "K–F": 2.66}, "neighbours": {"K1": "7 F (3 at 2.78 to 2.79 and 4 at 3.13 to 3.27 Å) [2 more F at 3.53 Å]", "K2": "6 F at 2.66 to 3.10 Å [3 more F at 3.57 to 3.60 Å]", "Cu": "6 F at 1.97 to 2.20 Å [CuF₆ octahedron, uneven bonds, angles 84 to 97°]", "Rh1": "6 F (2 at 1.99 and 4 at 2.09 Å) [RhF₆ octahedron, angles 83 to 97°]", "Rh2 and Rh3": "6 F at 1.98 to 2.02 Å [RhF₆ octahedron, angles 82 to 98°]", "F1": "2 Rh at 2.00 Å (130° apart) and 2 K at 3.10 and 3.27 Å", "F2, F3, F7 and F8": "1 Rh at 1.98 to 1.99 Å, 1 Cu at 1.97 to 2.20 Å (Rh–F–Cu 128 to 135°) and 1 K at 2.66 to 2.81 Å", "F4, F5 and F6": "2 Rh at 1.99 to 2.09 Å (130 to 135° apart) and 1 K at 2.98 to 3.22 Å"}, "shortest_distances_of_other_pairs_Å": {"Rh–Rh": 3.61, "Cu–Rh": 3.65, "K–Rh": 3.68}, "lowest_mixture_of_other_formulas": [{"formula": "RhF3", "space_group": "R-3c", "share_of_atoms": 0.459, "formation_energy_eV_per_atom": -1.811, "structure_is_from": "the Materials Project"}, {"formula": "KCuF3", "space_group": "I4/mcm", "share_of_atoms": 0.278, "formation_energy_eV_per_atom": -2.39, "structure_is_from": "the Materials Project"}, {"formula": "K5Rh3F14", "space_group": "P4/mnc", "share_of_atoms": 0.244, "formation_energy_eV_per_atom": -2.445, "structure_is_by_analogy": true}, {"formula": "Rh", "share_of_atoms": 0.018}], "energy_above_that_mixture_meV_per_atom": 60}, "notes_on_the_results": {"notes": ["DFT reaches this structure both by itself and after a learned potential has taken the relaxation's first steps. No distortion of lower symmetry was looked for, except any that an order of spins or orbitals brings, so the crystal may be unstable against one.", "The crystal's relaxation began in space group R-3m with 18 atoms in the primitive cell, and didn't keep that symmetry.", "Through its 6 F, Cu shares corners with 6 Rh. Through its 6 F, each Rh shares corners with 2 Cu and 4 Rh (Rh–F–Rh 130 to 135°). That count leaves out K.", "The magnetic order is undecided, since the orders that were compared may have ended in different structures or states.", "Against the structure on which the magnetic orders were first compared, the lowest one's relaxation strains the crystal by up to 2.7% and shifts atoms by up to 0.14 Å."]}, "run_times": {"relaxation_and_ground_state": ["The learned potential PET-MAD, first guess at the structure, which DFT may not use (18 atoms): 10 s on 4 vCPUs (AMD EPYC).", "r²SCAN single point, 6 runs (18 atoms): from 13 s (98 k-points, light settings) to 27 s (98 k-points, spin-polarised, light settings) on 4 vCPUs (Intel Xeon), summing to 2.2 min.", "r²SCAN single point, 19 runs (spin-polarised): from 9 s (18 atoms, 128 k-points, light settings) to 7.5 min (72 atoms, 64 k-points, light settings) on 16 vCPUs (Intel Xeon), summing to 25 min.", "r²SCAN relaxation, 6 runs (spin-polarised): from 29 s (18 atoms, 4×4×4 k-mesh, 7 steps) to 8.9 min (72 atoms, 36 k-points, 13 steps) on 16 vCPUs (Intel Xeon), summing to 15 min.", "r²SCAN single point with band energies (72 atoms, 128 k-points, bands at 89 k-points, spin-polarised): 3.8 min on 16 vCPUs (AMD EPYC).", "Together these used 12 vCPU-hours."]}}